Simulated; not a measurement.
{"formula": "Ca2Ir3PdGe4", "space_group": "P-4m2", "property": "optical response and colour of a metal", "method": {"name": "r²SCAN", "program": "dft", "known_error": "In our tests on 21 metals, its reflectance near 633 nm missed the measured one by 4 percentage points in the median, but by 19 to 28 in copper, TiN and AuAl₂, and in an earlier test by 38 in VN."}, "notes": ["The spectrum is that of independent particles, without local fields or spin–orbit coupling. The free electrons' damping isn't calculated, but taken as 0.1 eV. The transitions between bands are smeared by 0.1 eV, and their lifetimes, which would smooth peaks and dips, are left out.", "A reflectance is a flat surface's at normal incidence, and the colour is that of its mirror reflection in daylight. They and ε are means over polarisations. The film is free-standing and has that mean ε, and the sunlight is AM1.5G. The sphere is far smaller than the wavelength, and a value for a range is a mean over photon energy.", "The lowest plasmon is taken as the first energy at which ε₁ rises through zero with an ε₂ under 2, or under 5 if that zero is sharp. The strongest peak of energy loss can lie far higher. Over 8 eV ε₁ often grazes zero, so the plasmon can be many eV wide, and another zero could have counted. Its energy hasn't been tested against measurement."], "structure": {"cell": {"a": 4.223, "c": 10.175}, "sites": [["Ca", "2g", 0, 0.5, 0.2548], ["Ir", "1a", 0, 0, 0], ["Ir", "2g", 0, 0.5, 0.6282], ["Pd", "1b", 0.5, 0.5, 0], ["Ge", "1c", 0.5, 0.5, 0.5], ["Ge", "1d", 0, 0, 0.5], ["Ge", "2g", 0, 0.5, 0.8675]], "relaxed_in": "r²SCAN", "starting_structure": "a calculated one from the Alexandria database"}, "values": {"unscreened_plasma_energy_of_free_electrons_eV": 3.89, "least_unscreened_plasma_energy_over_polarisations_eV": 2.53, "polarisation_of_plasmon_and_onset": "across c", "lowest_plasmon_eV": 16.75, "interband_onset_eV": null, "reflectance_percent": {"450 nm": 49, "550 nm": 58, "633 nm": 67, "650 nm": 68}, "permittivity_at_633_nm": {"ε1": -11, "ε2": 13}, "interband_ε2": {"0.5 eV": 70, "0.75 eV": 60, "1 eV": 43, "1.25 eV": 38, "1.5 eV": 31, "2 eV": 12, "3 eV": 7.2, "5 eV": 5.9}, "plasmonic_quality_−ε1/ε2_at_633_nm": 0.87, "colour_CIELAB": {"L*": 81, "a*": 4, "b*": 10, "C*": 10}, "sunlight_absorbed_by_an_opaque_piece_percent": 36, "daylight_through_a_10_nm_film_percent": 36, "width_of_hyperbolic_range_eV": 0.0, "absorption_of_a_small_sphere_in_water_um2_per_um3": {"400 to 700 nm": 26, "700 to 1350 nm": 4.4}, "mean_interband_ε2_from_800_to_2500_nm": 48}, "ground_state": {"method": "r²SCAN", "program": "dft", "energy_above_hull_meV_per_atom": 51, "magnetic_order": "none"}, "notes_on_the_results": {"notes": ["The free electrons' plasma energy is 3.89 eV (4.4 across c and 2.5 along c). The plasmon is given for light polarised across c, where the crystal conducts best. That polarisation's ε₁ first rises through zero at 3.14 eV, but with an ε₂ of 6.6 that is too damped to count as a plasmon. The lowest zero that is sharp, or has little loss, is the plasmon at 16.75 eV.", "For light polarised across c, the ε₂ of the transitions between bands is already over 1 at 0.3 eV, the lowest energy that is looked at, so no onset is given. A clear window, in which it stays under 1 just above the plasmon, is looked for only where the plasmon lies under 5 eV.", "At 633 nm, by axis, ε is −7.6 + 13i across c and −18 + 12i along c. Depending on the polarisation, it reflects 61% across c and 79% along c, a contrast of 18 points.", "The absorption of a small sphere of it in water has no strong, clear peak between 0.5 and 5 eV. The sphere's plasmon needs ε₁ near −3.5 and a small ε₂.", "From 3.15 eV to 3.76 eV, ε₁ is negative for one polarisation and positive for another, and that is the widest of several such stretches. But to count as hyperbolic it has to be larger in size than ε₂ in both, and no such range is 0.05 eV wide. Within that stretch it comes nearest at 3.24 eV, where ε is 0.75 + 7.2i across c and −1.9 + 6.6i along c."]}, "run_times": {"this_property": ["r²SCAN single point with independent-particle optics (10 atoms, 300 k-points, 75-point k-mesh for the optics, 161 bands, k·p interpolation between the k-points): 1.8 min on 4 vCPUs (AMD EPYC)."]}}